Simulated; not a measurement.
{"formula": "Sr2Au4In3Sn", "space_group": "P-4m2", "property": "Mössbauer parameters", "of": {"nucleus": "119Sn"}, "method": {"name": "r²SCAN", "program": "dft", "known_error": "In our tests its isomer shifts missed 27 measured ones by 0.12 mm/s on average, and its splittings were typically a quarter off, and too large for tin(II)."}, "notes": ["The parameters are for atoms at rest. Velocities are for the γ ray of 23.87 keV. The splitting has the sign of eQVzz, for the excited level's tabulated quadrupole moment Q of −132 mb (Stone, IAEA, INDC(NDS)-0833, 2021).", "The isomer shift is against CaSnO₃ or SnO₂, from the density at the nucleus by a straight line that is fitted to the measured shifts of 27 sites. How well it ranks similar crystals hasn't been tested.", "Spin–orbit coupling is left out, which can move the gradients at and beside Au, In and Sn. In our tests it moved some heavy elements' by next to nothing, and Bi's in Bi₂Se₃ by over half."], "values": {"sites": {"Sn": {"isomer_shift_mm_per_s": 2.03, "quadrupole_splitting_mm_per_s": 0.69, "Vzz_1e21_V_per_m2": -8.31, "asymmetry": 0, "Vzz_axis": "along c"}}}, "structure": {"cell": {"a": 4.75, "c": 11.137}, "sites": [["Sr", "2g", 0, 0.5, 0.2429], ["Au", "1a", 0, 0, 0], ["Au", "1b", 0.5, 0.5, 0], ["Au", "2g", 0, 0.5, 0.6343], ["In", "1c", 0.5, 0.5, 0.5], ["In", "2g", 0, 0.5, 0.8766], ["Sn", "1d", 0, 0, 0.5]], "relaxed_in": "r²SCAN", "starting_structure": "a calculated one from the Alexandria database"}, "ground_state": {"method": "r²SCAN", "program": "dft", "energy_above_hull_meV_per_atom": 35, "magnetic_order": "none"}, "notes_on_the_results": {"notes": ["By Löwdin's projections, Sn's valence shell holds 1.46 s and 2.82 p electrons, of which the p orbital along the axis of Vzz holds 1.04 electrons, and the two across it 0.89 each on average. These counts move charge from anions to cations, so they compare only between sites with like neighbours, and to about 0.03 electron. In our tests an imbalance of under 0.2 electron followed the gradient poorly. In a few test crystals an s electron was worth about +3.6 mm/s of shift, and a p electron −0.4."]}, "run_times": {"this_property": ["r²SCAN single point with electric field gradients (10 atoms, 1,568 k-points): 33 s on 16 vCPUs (AMD EPYC).", "r²SCAN single point with electric field gradients (10 atoms, 726 k-points): 47 s on 4 vCPUs (AMD EPYC).", "r²SCAN single point (10 atoms, 384 k-points): 48 s on 4 vCPUs (AMD EPYC).", "Together these used 15 vCPU-minutes."]}}